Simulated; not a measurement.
{"subject": "a clean grain boundary", "material": "Mo (bcc)", "boundary": "Σ15 (5-12)[11-2] symmetric tilt boundary", "method": "Plane-wave PAW DFT in our DFT code, at 0 K, without vibrations or spin–orbit coupling. The cell is a periodic bicrystal of 44 atoms, with two equivalent boundaries about 13 Å apart. r²SCAN relaxed its atoms (to 0.01 eV/Å, from a shaken start in place of the program's test for saddles) and its third vector, with the other two held at r²SCAN's bulk lattice. The boundary's energy is the bicrystal's excess over the perfect crystal, on the same k-points in the plane. The work of separation is the energy to part one boundary into two faces in the same repeat, so it has no plastic work and no larger reconstruction. The faces are as the cut leaves them, and may keep part of the boundary. r²SCAN relaxed the faces on a coarser mesh, and their energy is on the bicrystal's. The values in PBEsol and RPBE are single points on r²SCAN's structures, scaled evenly to each method's own bulk volume. The bicrystal's mesh has 120 k-points, a Gaussian smearing of 0.15 eV is extrapolated to none, and the smooth cutoff's middle is 450 eV in r²SCAN, 450 eV in PBEsol and 450 eV in RPBE. The search for lower electronic states was on for these energies.", "search": "Potentials only proposed the structures. 2,214 trials, many with annealing, varied the grains' slide and the boundary's number of atoms, in repeats of up to 2 coincidence cells. Most ran on the learned potential NEP89, and the learned potential PET-MAD ranked the best. The first two searches, which were independent, ended on the same energy. r²SCAN relaxed 5 candidates, and this is the lowest that ended soundly, or the simplest within 0.003 J/m² plus 0.7% of it. The cut is the weakest that the potential found among 23 flat and wavy ones.", "lab_check": "This sort missed its lab check, of clean boundaries in metals. The median of three of our higher-energy boundaries stood for a polycrystal. The energies were measured hot, and ours are at 0 K. Works of separation are unchecked.", "our_tests": "These are of samples from all our crystals. Of 62 boundaries searched again, about three times as long and from other seeds, 4 fell by 3 to 5% in energy and no other by over 1%. In 30, grains 1.7 times as thick changed the energy by 1.3% on average (at most 6.5%), and the excess volume by 0.03 Å (10% of its mean). Relaxing 13 again, with no symmetry and the program's own tolerances and test for saddles, left 12 within 0.5%, while one grain of the other transformed. On six, VASP's r²SCAN was within 3% of our DFT code's in the work of separation, and in the energy within 4%, or 0.003 J/m² for a twin of 0.02.", "geometry": {"relation": "The upper grain is the lower one turned by 180° about the boundary's normal.", "disorientation_deg": 48.2, "lower_grain's_directions": {"x": "[11-2]", "y": "[021]"}, "r²SCAN_lattice_constants_A": [3.151, 3.151, 3.151], "in_series": ["symmetric tilt about [11-2], at 78.5° (the tilt angle, which is 0° on (1-10))"]}, "boundary_energy_J_m2": {"r²SCAN": 2.164, "PBEsol": 2.108, "RPBE": 1.93}, "work_of_separation_J_m2": {"r²SCAN": 4.52, "PBEsol": 4.82, "RPBE": 3.89}, "agreement": "The methods agree on the sign of the boundary's energy, and span 11% of r²SCAN's value. The methods agree on the sign of the work of separation, and span 21% of r²SCAN's value.", "r²SCAN_form": {"about": "A bond joins atoms within 3.8 Å. An atom is disturbed if its nearest shells, of twelve or more atoms, lie, as a root mean square, over a tenth of the shortest bond from their places in either grain. A hole's radius is the distance from its middle to the nearest nucleus. Counts are for one boundary.", "excess_volume_A3_per_A2": 0.27, "repeat_in_coincidence_cells": 1, "repeat's_area_A2": 27.2, "the_boundary's_plane_is": "no mirror or glide plane", "disturbed_atoms_per_nm2": 29.4, "net_bonds_missing_per_nm2": 11.0, "bonds_cut_in_separation_per_nm2": 55.2, "shortest_distances_A": {"bicrystal": {"Mo–Mo": 2.45}, "bulk": {"Mo–Mo": 2.73}}, "roomiest_hole's_radius_A": {"bicrystal": 2.19, "bulk": 1.76}}, "r²SCAN_sites": {"about": "The 11 most disturbed of the boundary's unlike sites, and then the bulk's.", "columns": ["element", "height_over_the_boundary_A", "in_each_repeat", "bonds", "shortest_bond_A", "mean_bond_A", "voronoi_volume_A3", "bader_charge_e"], "rows": [["Mo", 0.26, 1, 12, 2.52, 2.86, 16.1, -0.11], ["Mo", 0.48, 1, 15, 2.64, 3.08, 18.5, 0.1], ["Mo", -0.94, 1, 13, 2.45, 2.92, 15.9, -0.05], ["Mo", 1.43, 1, 13, 2.45, 2.93, 15.8, -0.07], ["Mo", -1.18, 1, 14, 2.67, 3.02, 17.7, 0.03], ["Mo", -1.97, 1, 13, 2.52, 2.91, 15.9, -0.04], ["Mo", 1.81, 1, 14, 2.56, 2.96, 16.4, 0.02], ["Mo", 2.44, 1, 13, 2.65, 2.89, 15.9, -0.05], ["Mo", -2.44, 1, 14, 2.57, 2.93, 16.1, 0.04], ["Mo", -3.04, 1, 13, 2.63, 2.88, 15.7, -0.04], ["Mo", 3.0, 1, 14, 2.69, 2.92, 15.9, 0.03], ["Mo", "bulk", null, 14, 2.73, 2.91, 15.6, 0.0]]}, "r²SCAN_other_forms": [{"repeat_in_coincidence_cells": 2, "boundary_energy_J_m2": 2.255, "excess_volume_A3_per_A2": 0.26}, {"repeat_in_coincidence_cells": 1, "boundary_energy_J_m2": 2.307, "excess_volume_A3_per_A2": 0.25}], "r²SCAN_structure": {"about": "The relaxed bicrystal, in Cartesian Å. One boundary lies at z = 12.93, and the other at about 0.", "cell": [[3.859, 3.523, 0.0], [-3.859, 3.523, 0.0], [0.0, 0.0, 25.86]], "atoms": ["Mo 1.20 2.43 0.26", "Mo -0.03 6.62 0.48", "Mo -1.48 3.65 1.43", "Mo 1.10 4.47 1.81", "Mo -0.18 1.57 2.44", "Mo 2.40 2.32 3.00", "Mo -2.78 3.00 3.57", "Mo -0.16 3.72 4.17", "Mo 2.39 4.43 4.72", "Mo 1.11 1.60 5.29", "Mo -0.19 5.83 5.87", "Mo -1.47 3.01 6.44", "Mo 1.09 3.72 7.03", "Mo -0.18 0.89 7.60", "Mo -1.49 5.13 8.17", "Mo 1.11 5.83 8.76", "Mo -0.22 3.01 9.31", "Mo 2.40 3.74 9.89", "Mo -2.76 4.38 10.49", "Mo -0.17 5.19 10.96", "Mo -1.54 2.28 11.75", "Mo 1.03 2.95 11.99", "Mo -1.20 4.61 13.19", "Mo 0.03 0.42 13.41", "Mo 1.48 3.39 14.36", "Mo -1.10 2.58 14.74", "Mo 0.18 5.48 15.37", "Mo -2.40 4.73 15.93", "Mo 2.78 4.04 16.50", "Mo 0.16 3.32 17.10", "Mo -2.39 2.62 17.65", "Mo -1.11 5.45 18.22", "Mo 0.19 1.22 18.80", "Mo 1.47 4.04 19.37", "Mo -1.09 3.32 19.96", "Mo 0.18 6.15 20.53", "Mo 1.49 1.92 21.10", "Mo -1.11 1.21 21.69", "Mo 0.22 4.04 22.24", "Mo -2.40 3.31 22.82", "Mo 2.76 2.66 23.42", "Mo 0.17 1.86 23.89", "Mo 1.54 4.76 24.68", "Mo -1.03 4.09 24.92"]}, "run_times": ["search for the boundary's low forms, on the learned potential NEP89 (in LAMMPS) and the learned potential PET-MAD, 2 runs: 272 to 317 s each on 16 vCPUs (AMD EPYC, Intel Xeon).", "r²SCAN relaxation of the bulk, in our DFT code (1 atoms): 12 s on 16 vCPUs (AMD EPYC).", "r²SCAN relaxation of one form of the boundary, with single points of it and of the perfect crystal, in our DFT code, 5 runs (44 to 96 atoms): 141 to 427 s each on 16 vCPUs (AMD EPYC, Intel Xeon).", "r²SCAN single points of the bicrystal and the perfect crystal, in our DFT code, 3 runs (44 to 96 atoms): 261 to 704 s each on 16 vCPUs (AMD EPYC).", "search for the weakest cut, on the learned potential PET-MAD (44 atoms): 45 s on 16 vCPUs (AMD EPYC).", "r²SCAN relaxation and single point of the cleaved cell, in our DFT code (44 atoms): 561 s on 16 vCPUs (AMD EPYC).", "PBEsol relaxation of the bulk, in our DFT code (1 atoms): 13 s on 16 vCPUs (AMD EPYC).", "PBEsol single points of the bicrystal and the perfect crystal, in our DFT code (44 atoms): 163 s on 16 vCPUs (AMD EPYC).", "PBEsol single point of the cleaved cell, in our DFT code (44 atoms): 188 s on 16 vCPUs (AMD EPYC).", "RPBE relaxation of the bulk, in our DFT code (1 atoms): 13 s on 16 vCPUs (AMD EPYC).", "RPBE single points of the bicrystal and the perfect crystal, in our DFT code (44 atoms): 150 s on 16 vCPUs (AMD EPYC).", "RPBE single point of the cleaved cell, in our DFT code (44 atoms): 213 s on 16 vCPUs (AMD EPYC)."]}